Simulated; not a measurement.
{"formula": "RbBrF6", "space_group": "R-3m", "property": "electric field gradients and quadrupole couplings", "method": {"name": "r²SCAN", "program": "dft", "known_error": "In our tests on 74 crystals, 83 quadrupole couplings of various elements lay typically 10% from the measured ones, and within 25% four times in five, though small ones can be far off."}, "notes": ["The gradients are for atoms at rest. Vzz is the tensor's principal value of largest size. A coupling is the size of eQVzz/h, for the isotope's tabulated quadrupole moment Q (Stone, IAEA, INDC(NDS)-0833, 2021).", "The remaining notes are on the crystal's structure and ground state.", "The gap of a halide in r²SCAN is typically 25 to 35% too narrow, by our tests."], "structure": {"cell": {"a": 7.761, "c": 7.575}, "sites": [["Rb", "3a", 0, 0, 0], ["Br", "3b", 0, 0, 0.5], ["F", "18h", 0.1127, 0.8873, 0.6469]], "relaxed_in": "r²SCAN", "starting_structure": "a calculated one from the Materials Cloud three-dimensional crystals database, as copied in the data set Massive Atomic Diversity"}, "values": {"sites": {"Rb": {"Vzz_1e21_V_per_m2": 1.06, "asymmetry": 0.0, "isotope": "87Rb", "quadrupole_coupling_size_MHz": 3.42, "highest_NQR_line_MHz": 1.71}, "Br": {"Vzz_1e21_V_per_m2": 1.01, "asymmetry": 0.0, "Vzz_axis": "along c", "isotope": "79Br", "quadrupole_coupling_size_MHz": 7.51, "highest_NQR_line_MHz": 3.75}, "F": {"Vzz_1e21_V_per_m2": 20.2, "asymmetry": 0.07}}}, "ground_state": {"method": "r²SCAN", "program": "dft", "energy_above_hull_meV_per_atom": 0, "magnetic_order": "none"}, "notes_on_the_results": {"notes": ["By Löwdin's projections, Br's p orbital along the axis of Vzz holds 0.91 electrons, and the two across it 0.91 each on average. These counts move charge from anions to cations, so they compare only between sites with like neighbours, and to about 0.03 electron. In our tests an imbalance of under 0.2 electron followed the gradient poorly."]}, "run_times": {"this_property": ["r²SCAN single point with electric field gradients (8 atoms, 7×7×7 k-mesh): 6 s on 4 vCPUs (AMD EPYC).", "r²SCAN single point (8 atoms, 7×7×7 k-mesh): 5 s on 4 vCPUs (AMD EPYC).", "Together these used 44 vCPU-seconds."]}}